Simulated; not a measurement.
{"formula": "BiNbO4", "space_group": "P-1", "property": "point defect", "of": {"defect": "Bi on Nb's site", "site": ["Nb", "2i", 0.2768, 0.6554, 0.6783]}, "method": {"name": "r²SCAN supercell at one k-point, searched from several starting structures in PBEsol, corrected for its size, and set against HSE06's band edges", "program": "VASP 6.6.1, with our DFT code for the band edges and the permittivity, and pydefect 0.10.1 for the correction", "known_error": "This sort of defect wasn't checked systematically, but donors' levels deeper than 0.1 eV were 0.4 eV from measured ones on average, and anion vacancies' 0.6 eV; formation energies were 0.5 eV off for Schottky and Frenkel pairs, nearly all in halides, and a like calculation of neutral oxygen vacancies was 0.8 eV off."}, "notes": ["The band edges are HSE06's, by our DFT code, 3.8 eV apart. Aligned by the mean electrostatic potential, HSE06's valence-band top lies 0.48 eV below r²SCAN's, and its conduction-band bottom 0.33 eV above r²SCAN's, whose gap is 3.03 eV with the supercell's settings. These values leave out spin–orbit coupling, which narrows the ground state's gap by 0.11 eV. Unless it is said below, a deep level stays put while those edges move, so its depth changes by that edge's shift.", "An electron that might trap itself beside it wasn't sought. This Bi has no valence electron left to give once the defect's charge is 0, so at +2 the further holes are on the host's atoms. Only the nearest neighbours are listed, so longer bonds may be left out.", "The remaining notes are on the crystal's structure and ground state.", "A real form can lie above another if it is made at high pressure or temperature. DFT can also misrank two forms, as r²SCAN puts rutile above anatase, and hcp Co above bcc.", "With spin–orbit coupling a gap in r²SCAN is usually too narrow, so it needn't be nearer the real one than the gap without."], "caution": "Some of these results are doubtful; see the notes after them.", "values": {"stable_charges": null, "transition_levels": null}, "structure": {"cell": {"a": 5.543, "b": 7.651, "c": 7.973, "alpha": 77.79, "beta": 89.74, "gamma": 92.86}, "sites": [["Bi", "2i", 0.2169, 0.1667, 0.1264], ["Bi", "2i", 0.2651, 0.1219, 0.6282], ["Nb", "2i", 0.255, 0.6747, 0.1779], ["Nb", "2i", 0.2768, 0.6554, 0.6783], ["O", "2i", 0.0386, 0.8442, 0.6472], ["O", "2i", 0.0626, 0.4534, 0.7177], ["O", "2i", 0.0586, 0.894, 0.1765], ["O", "2i", 0.2011, 0.6704, 0.9515], ["O", "2i", 0.3434, 0.6808, 0.4472], ["O", "2i", 0.4209, 0.448, 0.2286], ["O", "2i", 0.4599, 0.1701, 0.8612], ["O", "2i", 0.4943, 0.104, 0.3219]], "relaxed_in": "r²SCAN", "starting_structure": "a measured one from the Crystallography Open Database"}, "ground_state": {"method": "r²SCAN", "program": "our DFT code", "energy_above_hull_meV_per_atom": 8, "magnetic_order": "none"}, "notes_on_the_results": {"notes": ["Charges from +2 to −2 were calculated, in a supercell of 72 atoms whose images lie 9.7 Å apart. There, at one mean-value k-point, away from Γ, VASP relaxed 18 defect structures with PBEsol, and then, with r²SCAN, the best at each charge that the defect held. A relaxation stops, often at its first step in the second functional, once it is predicted to gain under 4 meV more in the first or 8 meV in the second, and that gain is counted. One that runs out of steps may have up to 50 meV left. The size correction (after Kumagai and Oba) uses a static permittivity of 23 to 68 by axis. Of two sites it is on the one that is lowest at a charge of 0, by 0.02 eV in PBEsol. Its other charges were started only there, and on another site its levels may differ.", "The defect's levels aren't settled, since the search for a trapped hole found only one that has at most a quarter of its orbital on any one atom, and whose depth this method can't give. Such a carrier can still be a small polaron that one atom shares with its neighbours. By r²SCAN or r²SCAN+rVV10, with the self-interaction taken out, most that we examined had over two thirds of their orbital on seven atoms.", "What follows is what came out all the same, and none of it is settled. As the Fermi level rises through the gap, the defect's charge goes from +2 to 0, then −2. (+2/0) isn't settled: at a charge of +1, its electron might trap itself in so polar a crystal, and no distortion that would trap it was calculated. Whatever that state's energy, the charges +2 and 0 cross 0.72 eV above the valence-band top and 3.12 eV below the conduction-band bottom. The charge of 0 may not be stable at all, since the state at a charge of +1 may lie lower. (0/−2) lies 1.63 eV above the valence-band top and 2.22 eV below the conduction-band bottom. It takes more than one electron at once (negative U), and there the charge −1 lies 0.20 eV higher.", "At a charge of 0, it has 6 O at 2.06 to 2.19 Å, where Nb had 6 O at 1.84 to 2.24 Å. At a charge of +2, it has 6 O at 2.08 to 2.18 Å, where Nb had 6 O at 1.84 to 2.24 Å. At a charge of −2, it has 6 O at 2.19 to 2.36 Å, where Nb had 6 O at 1.84 to 2.24 Å.", "Formation energy, not settled: 0.32 eV with the Fermi level in mid-gap (−0.53 eV at the valence-band top and −3.52 eV at the conduction-band bottom), under the conditions of growth that favour the defect most, with chemical potentials, counted from the elements at 0 K, of −1.65 eV for Bi and −7.72 eV for Nb, in equilibrium with O₂ gas at 1000 K and 1 bar and solid Bi₄Nb₂O₁₁ (structure by analogy). Under the conditions that favour it least, it costs 2.07 eV more. Where the energy is below zero, the defect would form until it had moved the Fermi level.", "At a charge of 0 the defect can capture an electron from the conduction-band bottom, which frees 2.02 eV. Its luminescence isn't settled, since its levels aren't, so these numbers are only for information. The atoms then move, by 2.3 amu^½ Å in mass-weighted distance, and give 0.98 eV to phonons, so the emission peaks at 1.04 eV. Of that relaxation, 0.27 eV is the correction for the cell's size, mostly for the ions' polarisation beyond it. The motion and its forces are only those within the cell. By the forces that set off that motion, the phonons' mean energy is 72 meV, and so the Huang–Rhys factor is 14. That makes the band 0.63 eV wide at half its height in the cold, and 0.67 eV at 300 K. The two states' parabolas cross 0.27 eV up, which is the classical barrier to capture without light. Any error in HSE06's gap passes into these energies. This capture is at the level (0/−1), 1.83 eV above the valence-band top and 2.02 eV below the conduction-band bottom. That isn't among the levels above, since the state at a charge of −1 misses being stable by 0.20 eV where it comes nearest. In that state, with one unpaired electron and 83% of the atoms' spin on six O and one Bi, it has 6 O at 2.13 to 2.30 Å, where Nb had 6 O at 1.84 to 2.24 Å.", "These further numbers aren't settled. At a charge of +1 the search for a trapped hole found one that is bound by 0.34 eV, but only 20% of it lies on its leading atom. The distortion that traps the hole costs 0.60 eV, so that its light would peak at 2.91 eV. With a calculated band mass of 1.1 free-electron masses, a hydrogen-like model would bind the electron at a charge of +1 by roughly 0.036 eV.", "The remaining notes are on the crystal's structure and ground state.", "The crystal lies 8 meV per atom above another structure of this formula, a measured one (COD 1532718) in space group Pnna.", "Without spin–orbit coupling, a wide gap in r²SCAN of an oxide of Bi is typically within about 10% of the measured edge of absorption."]}, "run_times": {"this_property": ["Our DFT code, r²SCAN single point (24 atoms, 30 k-points): 16 s on 4 vCPUs (AMD EPYC).", "Our DFT code, HSE06 single point with band energies (24 atoms, 18 k-points, bands at 1 k-point): 85 s on 16 vCPUs (AMD EPYC).", "Our DFT code, r²SCAN single point with band energies (24 atoms, 64 k-points, bands at 4 k-points): 11 s on 16 vCPUs (AMD EPYC).", "Our DFT code, r²SCAN DFPT Γ-point phonons, permittivity and Born charges with their ground state (24 atoms, 30 k-points, further k-points of its own for the field's response): 92 s on 16 vCPUs (AMD EPYC).", "pydefect, finite-size charge corrections, 25 runs: 2 to 4 s each on 4 vCPUs, summing to 68 s.", "Its runs, timed or not, include those on the perfect crystal, and any on an element, but not those behind its hull of competing phases."]}}